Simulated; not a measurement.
{"subject": "A step of wet etching: the Si–Si bond of SiH(SiH₃)F–SiH₃, attacked in water by water, with 3 further water molecules", "context": "The cluster is a free molecule that stands for one site of silicon, with no lattice to hold it. The etchant is met in rinses and every aqueous bath. Clusters and etchants are crossed systematically, so this needn't be a workable etch, and one step's rate isn't a film's etch rate.", "cluster_smiles": "F[SiH:1]([SiH3])[SiH3:2]", "etchant_smiles": "[OH2:3]", "numbered_atoms": "1 is the centre, 2 leaves it, and 3 or an atom like it attacks. Protons on N, O, S and halogens are free to move, so the names are of the starting forms.", "total_charge": 0, "method": {"search": "A learned potential (OrbMol-v2), with a correction for the solvent that we fitted to DFT, searched at random for the complexes, intermediates and saddles, with protons passing directly or by way of the other molecules. It kept only paths on which the named etchant breaks the named bond, though a water may bind the centre too, and which leave the cluster's other bonds whole. So an attack by another of the molecules, on another bond or on a capping group may be faster. Most of that search ran on a quicker network that we taught to copy the potential, which then refined the lowest. All structures are closed shells, so no path by way of radicals, or of the solid's own electrons and holes, was searched.", "structures_and_vibrations": "B3LYP-D4 in PySCF, in a C-PCM continuum of water with SMD's radii (but at least 2 Å for metals), then converged the lowest candidates, followed each saddle downhill to both its ends by relaxations in short steps, and gave the vibrations, by differences of its forces. Its basis is def2-SVP on H to F, and def2-TZVP on heavier atoms without the main groups' f functions, with diffuse functions on N, chalcogens and halogens. Every structure, vibration and energy here is from DFT or beyond. ", "energies": "Final energies are single points by PySCF, in the def2-TZVPD basis with density fitting, in SMD's continuum of water at 25 °C, with SMD18's radii for Br and I and at least 2 Å for each metal. Elements past Kr have def2's scalar-relativistic core potentials, and there is no other relativity, no spin–orbit coupling and no counterpoise correction. The second continuum is C-PCM, with 1.2 times the van der Waals radii (1.32 Å for H, and at least 2.4 Å for metals) and no surface tensions. The values in a vacuum are on the same structures. There most ions with two or more negative charges don't bind their last electrons, which only the basis holds in. CCSD(T) is a composite estimate of its basis limit in a vacuum, with ωB97M-V's solvation energy added: Hartree–Fock in quadruple zeta, MP2's correlation extrapolated from triple and quadruple zeta (both by PySCF), and Psi4's DLPNO-CCSD(T) less its local MP2 in triple zeta, with its normal cut-offs, but for a tight one on pairs and looser ones on triples. The bases are jun-cc-pV(n+d)Z for H, B to F and Al to Cl, cc-pwCVnZ for the d block, and aug-cc-pwCVnZ less its highest diffuse shell for the heavier p block, with core potentials from Cu on. The d block's outer cores and the heavier p block's d shells are correlated, and other cores are frozen. On 14 small reactions of ours, the local approximation was 0.014 eV (0.6% of their mean size) from canonical CCSD(T) on average, and at most 0.04 eV (3%), and bound every complex a little too weakly.", "charges_and_bond_orders": "Charges, Wiberg's bond orders (both in intrinsic atomic orbitals) and frontier levels are ωB97M-V's in SMD. Atoms are numbered by their lines in that point's own structure, and angles are in degrees.", "free_energies": "A free energy adds to each method's energy the zero-point and thermal terms of a rigid rotor and harmonic oscillator, with Grimme's free-rotor entropy for soft modes, at 1 mol/L. Each state is the lowest arrangement that was found for it, with no symmetry number or entropy of conformers, so values are for one bond. Changes of conformer and of hydrogen bonds, the moves of protons away from an intermediate's centre or within the reactants' and products' complexes, and a metal's uptake of water are all taken to be fast.", "barriers_and_rates": "The barrier is the largest rise in free energy along the path, from the separate reactants, their complex, or any intermediate that is reached before that rise's top. B3LYP-D4, with estimated thermal terms, judges which minima off the path are so reached. But where such a minimum seemed deep enough to raise the barrier, and its way in lay within about 30 kJ/mol of that top, ωB97M-V at 25 °C settles it for all methods. Every method's barrier is along the path that is lowest by ωB97M-V, which needn't be its own lowest. Rates are Eyring's, with no tunnelling or recrossing. The continuum is that of pure water at 25 °C at every temperature, which is a rough stand-in for a hot or concentrated bath, and its own entropy is counted in the energy. Bringing molecules together costs a gas's entropy here, so a barrier from the separate reactants probably grows too fast with temperature, by roughly 15 kJ/mol in 100 K, and these rates give no reliable activation energy."}, "known_errors": "These calculations missed their check against measurements, in every method. On 31 measured rates of molecules in water, ωB97M-V's barriers are 13 kJ/mol (17%) off on average, which is over a hundredfold in rate. It orders 49 of 53 clearly different pairs of molecules' rates rightly, but its differences are about as far off as the measured ones are large. Against 19 etch rates of Si, Ge and their compounds, each taken as one site's barrier, it's 27 kJ/mol (30%) off, and orders only 16 of 21 clear pairs rightly, so it doesn't predict selectivities. Its 22 activation energies are 30 kJ/mol (51%) too low on average. No molecule tested an oxidation, fluoride's attack on Si, or any bond of Si or Ge but Si–O, and nothing tested HfO₂, ZrO₂, a low-k film or any III–V compound but AlN. For Si–Si and Si–H bonds, ωB97M-V's barriers are 4 kJ/mol (5%) off on average against five etch rates of silicon, in baths with no oxidant. In our own tests, three new searches in place of the one, with an earlier and less thorough way of following them up, moved 102 barriers by 4 kJ/mol (6%) on average, 13 of them by over 10, and by at most 26. Converging and vibrating the structures again in a triple-zeta basis on every atom moved 21 smaller cases' barriers by 1.2 kJ/mol (1.4%) on average, and by at most 4. The forces leave out the grid's response. Adding it, on a finer grid, moved 34 structures' free energies by 0.3 kJ/mol on average (0.4% of a typical barrier), and by at most 3.", "separate_reactants": {"about": "The zero of every level is the cluster alone at 1 mol/L, and the etchant together with its waters at 13.8 mol/L, which is pure water's 55.3 shared among such clusters, each in the continuum.", "cluster": {"centre": "Si2", "centre's_charge": 0.74, "centre's_neighbours": [{"atoms": "Si2–Si4", "group": "SiH₃, which leaves", "length_ang": 2.352, "bond_order": 0.97, "charge": 0.37}, {"atoms": "Si2–F1", "group": "F", "length_ang": 1.648, "bond_order": 0.59, "charge": -0.6, "hydrogen_bonds_accepted": 0, "angle_from_the_leaving_atom": 108}, {"atoms": "Si2–Si3", "group": "SiH₃", "length_ang": 2.352, "bond_order": 0.97, "charge": 0.37, "angle_from_the_leaving_atom": 114}, {"atoms": "Si2–H5", "group": "H", "length_ang": 1.486, "bond_order": 0.92, "charge": -0.14, "angle_from_the_leaving_atom": 110}], "highest_filled_eV": -9.706, "lowest_empty_eV": 0.716}, "etchant_with_its_waters": {"molecules": "4 H₂O", "highest_filled_eV": -11.552}}, "mechanism": "associative: the centre takes a new group, and the bond breaks afterwards", "lowest_path_found": [{"point": "the reactants' complex", "molecules": "Si₃H₇F + 4 H₂O", "free_energy_at_25_C_kJ_per_mol": {"ωB97M-V": 15.7, "PBE0-D3(BJ)": 18.7, "r²SCAN-D4": 17.6, "LC-ωPBE-D3(BJ)": 16.7, "CCSD(T)": 22.0, "ωB97M-V in C-PCM": 17.9}, "energy_without_thermal_terms_by_ωB97M-V_kJ_per_mol": -29.5, "centre": "Si2", "centre's_charge": 0.72, "centre's_neighbours": [{"atoms": "Si2–Si4", "group": "SiH₃, which leaves", "length_ang": 2.35, "bond_order": 0.97, "charge": 0.37}, {"atoms": "Si2–F1", "group": "F", "length_ang": 1.669, "bond_order": 0.55, "charge": -0.62, "hydrogen_bonds_accepted": 0, "angle_from_the_leaving_atom": 105}, {"atoms": "Si2–Si3", "group": "SiH₃", "length_ang": 2.35, "bond_order": 0.97, "charge": 0.37, "angle_from_the_leaving_atom": 116}, {"atoms": "Si2–H9", "group": "H", "length_ang": 1.481, "bond_order": 0.92, "charge": -0.15, "angle_from_the_leaving_atom": 114}]}, {"point": "saddle 1", "what": "Between the two ends of its descents, Si2–O5 forms, H19 moves from O5 to O6 and H22 moves from O6 to O8.", "unstable_mode_per_cm": "483i", "that_mode_mostly_changes": ["O6–H22", "O8–H22"], "free_energy_at_25_C_kJ_per_mol": {"ωB97M-V": 63.3, "PBE0-D3(BJ)": 60.1, "r²SCAN-D4": 52.8, "LC-ωPBE-D3(BJ)": 59.2, "CCSD(T)": 83.0, "ωB97M-V in C-PCM": 73.1}, "energy_without_thermal_terms_by_ωB97M-V_kJ_per_mol": 19.5, "note": "By ωB97M-V, with the thermal terms, it lies under a neighbouring minimum, and so is no barrier from that side.", "centre": "Si2", "centre's_charge": 0.73, "centre's_neighbours": [{"atoms": "Si2–Si4", "group": "SiH₃, which leaves", "length_ang": 2.359, "bond_order": 0.95, "charge": 0.32}, {"atoms": "Si2–F1", "group": "F", "length_ang": 1.902, "bond_order": 0.33, "charge": -0.67, "hydrogen_bonds_accepted": 1, "angle_from_the_leaving_atom": 85}, {"atoms": "Si2–Si3", "group": "SiH₃", "length_ang": 2.349, "bond_order": 0.96, "charge": 0.35, "angle_from_the_leaving_atom": 116}, {"atoms": "Si2–O5", "group": "OH", "length_ang": 1.822, "bond_order": 0.51, "charge": -0.89, "hydrogen_bonds_accepted": 1, "angle_from_the_leaving_atom": 96}, {"atoms": "Si2–H9", "group": "H", "length_ang": 1.484, "bond_order": 0.9, "charge": -0.17, "angle_from_the_leaving_atom": 123}], "other_changing_bonds": [{"atoms": "O5–H19", "length_ang": 1.547, "bond_order": 0.19}, {"atoms": "O6–H19", "length_ang": 1.028, "bond_order": 0.65}, {"atoms": "O6–H22", "length_ang": 1.262, "bond_order": 0.38}, {"atoms": "O8–H22", "length_ang": 1.166, "bond_order": 0.46}], "other_imaginary_modes_counted_as_real_per_cm": ["16i"]}, {"point": "intermediate 1", "what": "an adduct", "molecules": "Si₃H₈OF⁻ + H₃O⁺ + 2 H₂O", "free_energy_at_25_C_kJ_per_mol": {"ωB97M-V": 71.5, "PBE0-D3(BJ)": 66.5, "r²SCAN-D4": 60.6, "LC-ωPBE-D3(BJ)": 67.6, "CCSD(T)": 89.7, "ωB97M-V in C-PCM": 82.6}, "energy_without_thermal_terms_by_ωB97M-V_kJ_per_mol": 19.0, "centre": "Si2", "centre's_charge": 0.77, "centre's_neighbours": [{"atoms": "Si2–Si4", "group": "SiH₃, which leaves", "length_ang": 2.356, "bond_order": 0.95, "charge": 0.33}, {"atoms": "Si2–F1", "group": "F", "length_ang": 1.799, "bond_order": 0.4, "charge": -0.69, "hydrogen_bonds_accepted": 0, "angle_from_the_leaving_atom": 87}, {"atoms": "Si2–Si3", "group": "SiH₃", "length_ang": 2.356, "bond_order": 0.95, "charge": 0.32, "angle_from_the_leaving_atom": 118}, {"atoms": "Si2–O5", "group": "OH", "length_ang": 1.89, "bond_order": 0.44, "charge": -0.85, "hydrogen_bonds_accepted": 2, "angle_from_the_leaving_atom": 91}, {"atoms": "Si2–H9", "group": "H", "length_ang": 1.49, "bond_order": 0.9, "charge": -0.18, "angle_from_the_leaving_atom": 122}]}, {"point": "saddle 2", "what": "Between the two ends of its descents, Si2–Si4 breaks, H18 moves from O6 to Si4 and H19 moves from O8 to O6.", "unstable_mode_per_cm": "292i", "that_mode_mostly_changes": ["O8–H19", "O6–H19"], "free_energy_at_25_C_kJ_per_mol": {"ωB97M-V": 91.3, "PBE0-D3(BJ)": 89.6, "r²SCAN-D4": 82.9, "LC-ωPBE-D3(BJ)": 101.3, "CCSD(T)": 108.4, "ωB97M-V in C-PCM": 102.5}, "energy_without_thermal_terms_by_ωB97M-V_kJ_per_mol": 58.9, "centre": "Si2", "centre's_charge": 1.25, "centre's_neighbours": [{"atoms": "Si2–Si4", "group": "SiH₃, which leaves", "length_ang": 3.409, "bond_order": 0.11, "charge": -0.21}, {"atoms": "Si2–F1", "group": "F", "length_ang": 1.64, "bond_order": 0.59, "charge": -0.6, "hydrogen_bonds_accepted": 0, "angle_from_the_leaving_atom": 167}, {"atoms": "Si2–Si3", "group": "SiH₃", "length_ang": 2.351, "bond_order": 0.94, "charge": 0.32, "angle_from_the_leaving_atom": 81}, {"atoms": "Si2–O7", "group": "OH", "length_ang": 1.664, "bond_order": 0.72, "charge": -0.88, "hydrogen_bonds_accepted": 1, "angle_from_the_leaving_atom": 87}, {"atoms": "Si2–H9", "group": "H", "length_ang": 1.478, "bond_order": 0.87, "charge": -0.18, "angle_from_the_leaving_atom": 62}], "other_changing_bonds": [{"atoms": "Si4–H18", "length_ang": 2.174, "bond_order": 0.25}, {"atoms": "O6–H18", "length_ang": 1.053, "bond_order": 0.62}, {"atoms": "O6–H19", "length_ang": 1.139, "bond_order": 0.49}, {"atoms": "O8–H19", "length_ang": 1.294, "bond_order": 0.35}], "other_imaginary_modes_counted_as_real_per_cm": ["62i"]}, {"point": "the products' complex", "molecules": "Si₂H₅OF + SiH₄ + 3 H₂O", "free_energy_at_25_C_kJ_per_mol": {"ωB97M-V": -84.7, "PBE0-D3(BJ)": -66.3, "r²SCAN-D4": -78.8, "LC-ωPBE-D3(BJ)": -74.8, "CCSD(T)": -77.5, "ωB97M-V in C-PCM": -83.9}, "energy_without_thermal_terms_by_ωB97M-V_kJ_per_mol": -121.1, "centre": "Si2", "centre's_charge": 1.28, "centre's_neighbours": [{"atoms": "Si2–Si4", "group": "SiH₄, which leaves", "length_ang": 4.098, "bond_order": 0, "charge": 0.57}, {"atoms": "Si2–F1", "group": "F", "length_ang": 1.637, "bond_order": 0.6, "charge": -0.6, "hydrogen_bonds_accepted": 0}, {"atoms": "Si2–Si3", "group": "SiH₃", "length_ang": 2.353, "bond_order": 0.94, "charge": 0.32}, {"atoms": "Si2–O7", "group": "OH", "length_ang": 1.631, "bond_order": 0.8, "charge": -0.89, "hydrogen_bonds_accepted": 1}, {"atoms": "Si2–H9", "group": "H", "length_ang": 1.479, "bond_order": 0.89, "charge": -0.18}]}], "barrier": {"at_25_C_kJ_per_mol": {"ωB97M-V": 91.3, "PBE0-D3(BJ)": 89.6, "r²SCAN-D4": 82.9, "LC-ωPBE-D3(BJ)": 101.3, "CCSD(T)": 108.4, "ωB97M-V in C-PCM": 102.5}, "range_over_the_methods_kJ_per_mol": 25.5, "that_range_as_percent_of_ωB97M-V's_barrier": 28, "by_ωB97M-V_it_runs": "from the separate reactants to saddle 2", "its_parts_by_ωB97M-V_kJ_per_mol": {"energy_in_a_vacuum": 112.9, "the_continuum": -54.0, "zero_point_energy": -9.3, "thermal_enthalpy": 0.4, "minus_T_times_entropy": 41.4}, "the_same_rise_by_the_structures'_B3LYP-D4_kJ_per_mol": 105.7}, "rates": [{"celsius": 25, "barrier_by_ωB97M-V_kJ_per_mol": 91.3, "log10_of_the_rate_per_second_in_pure_water": {"ωB97M-V": -3.2, "PBE0-D3(BJ)": -2.9, "r²SCAN-D4": -1.7, "LC-ωPBE-D3(BJ)": -5.0, "CCSD(T)": -6.2, "ωB97M-V in C-PCM": -5.2}}, {"celsius": 80, "barrier_by_ωB97M-V_kJ_per_mol": 99.6, "log10_of_the_rate_per_second_in_pure_water": {"ωB97M-V": -1.9, "PBE0-D3(BJ)": -1.6, "r²SCAN-D4": -0.6, "LC-ωPBE-D3(BJ)": -3.3, "CCSD(T)": -4.4, "ωB97M-V in C-PCM": -3.5}}, {"celsius": 160, "barrier_by_ωB97M-V_kJ_per_mol": 111.8, "log10_of_the_rate_per_second_in_pure_water": {"ωB97M-V": -0.5, "PBE0-D3(BJ)": -0.3, "r²SCAN-D4": 0.5, "LC-ωPBE-D3(BJ)": -1.7, "CCSD(T)": -2.6, "ωB97M-V in C-PCM": -1.9}}], "another_path": {"mechanism": "associative: the centre takes a new group, and the bond breaks afterwards", "points": ["the reactants' complex", "saddle 1", "intermediate 1", {"point": "saddle 3", "what": "Between the two ends of its descents, Si2–Si4 breaks.", "unstable_mode_per_cm": "74i", "that_mode_mostly_changes": ["Si2–Si4"], "free_energy_at_25_C_kJ_per_mol": {"ωB97M-V": 96.4, "PBE0-D3(BJ)": 95.2, "r²SCAN-D4": 91.8, "LC-ωPBE-D3(BJ)": 108.9, "CCSD(T)": 111.5, "ωB97M-V in C-PCM": 111.0}, "energy_without_thermal_terms_by_ωB97M-V_kJ_per_mol": 51.6, "centre": "Si2", "centre's_charge": 1.25, "centre's_neighbours": [{"atoms": "Si2–Si4", "group": "SiH₃, which leaves", "length_ang": 3.461, "bond_order": 0.12, "charge": -0.28}, {"atoms": "Si2–F1", "group": "F", "length_ang": 1.638, "bond_order": 0.6, "charge": -0.6, "hydrogen_bonds_accepted": 0, "angle_from_the_leaving_atom": 175}, {"atoms": "Si2–Si3", "group": "SiH₃", "length_ang": 2.347, "bond_order": 0.94, "charge": 0.32, "angle_from_the_leaving_atom": 76}, {"atoms": "Si2–O8", "group": "OH", "length_ang": 1.673, "bond_order": 0.69, "charge": -0.87, "hydrogen_bonds_accepted": 1, "angle_from_the_leaving_atom": 75}, {"atoms": "Si2–H9", "group": "H", "length_ang": 1.479, "bond_order": 0.88, "charge": -0.18, "angle_from_the_leaving_atom": 77}]}, {"point": "intermediate 2", "what": "an intermediate with the bond broken and a new group on the centre", "molecules": "Si₂H₅OF + SiH₃⁻ + H₃O⁺ + 2 H₂O", "free_energy_at_25_C_kJ_per_mol": {"ωB97M-V": 88.6, "PBE0-D3(BJ)": 85.7, "r²SCAN-D4": 78.4, "LC-ωPBE-D3(BJ)": 102.3, "CCSD(T)": 103.5, "ωB97M-V in C-PCM": 100.9}, "energy_without_thermal_terms_by_ωB97M-V_kJ_per_mol": 47.3, "centre": "Si2", "centre's_charge": 1.25, "centre's_neighbours": [{"atoms": "Si2–Si4", "group": "SiH₃, which leaves", "length_ang": 4.106, "bond_order": 0, "charge": -0.19}, {"atoms": "Si2–F1", "group": "F", "length_ang": 1.651, "bond_order": 0.57, "charge": -0.58, "hydrogen_bonds_accepted": 1, "angle_from_the_leaving_atom": 108}, {"atoms": "Si2–Si3", "group": "SiH₃", "length_ang": 2.351, "bond_order": 0.94, "charge": 0.32, "angle_from_the_leaving_atom": 70}, {"atoms": "Si2–O7", "group": "OH", "length_ang": 1.635, "bond_order": 0.82, "charge": -0.91, "hydrogen_bonds_accepted": 1, "angle_from_the_leaving_atom": 46}, {"atoms": "Si2–H9", "group": "H", "length_ang": 1.479, "bond_order": 0.89, "charge": -0.17, "angle_from_the_leaving_atom": 145}]}, {"point": "saddle 4", "what": "Between the two ends of its descents, H16 moves from O5 to O7, H21 moves from O7 to Si4 and H22 moves from O8 to O5.", "unstable_mode_per_cm": "750i", "that_mode_mostly_changes": ["Si4–H21", "O7–H21"], "free_energy_at_25_C_kJ_per_mol": {"ωB97M-V": 89.5, "PBE0-D3(BJ)": 83.6, "r²SCAN-D4": 72.7, "LC-ωPBE-D3(BJ)": 100.2, "CCSD(T)": 104.9, "ωB97M-V in C-PCM": 102.2}, "energy_without_thermal_terms_by_ωB97M-V_kJ_per_mol": 54.2, "centre": "Si2", "centre's_charge": 1.25, "centre's_neighbours": [{"atoms": "Si2–Si4", "group": "SiH₃, which leaves", "length_ang": 4.052, "bond_order": 0, "charge": -0.07}, {"atoms": "Si2–F1", "group": "F", "length_ang": 1.657, "bond_order": 0.56, "charge": -0.59, "hydrogen_bonds_accepted": 1, "angle_from_the_leaving_atom": 110}, {"atoms": "Si2–Si3", "group": "SiH₃", "length_ang": 2.354, "bond_order": 0.94, "charge": 0.31, "angle_from_the_leaving_atom": 71}, {"atoms": "Si2–O7", "group": "OH", "length_ang": 1.623, "bond_order": 0.86, "charge": -0.94, "hydrogen_bonds_accepted": 1, "angle_from_the_leaving_atom": 44}, {"atoms": "Si2–H9", "group": "H", "length_ang": 1.481, "bond_order": 0.88, "charge": -0.18, "angle_from_the_leaving_atom": 144}], "other_changing_bonds": [{"atoms": "Si4–H21", "length_ang": 1.936, "bond_order": 0.43}, {"atoms": "O5–H22", "length_ang": 1.441, "bond_order": 0.24}, {"atoms": "O7–H21", "length_ang": 1.153, "bond_order": 0.47}, {"atoms": "O8–H22", "length_ang": 1.062, "bond_order": 0.59}]}, "the products' complex"], "barrier_at_25_C_kJ_per_mol": {"ωB97M-V": 96.4, "PBE0-D3(BJ)": 95.2, "r²SCAN-D4": 91.8, "LC-ωPBE-D3(BJ)": 108.9, "CCSD(T)": 111.5, "ωB97M-V in C-PCM": 111.0}}, "net_reaction": {"about": "That bond's reaction with the neutral reagent, between separate molecules in the continuum with no explicit water, each at 1 mol/L but for water, which is pure. Against eight measured equilibria, ωB97M-V's net reactions are 28 kJ/mol (109%) too favourable for the four in which HF replaces a borate's OH, and 6 (47%) off on average for the rest.", "smiles": "F[SiH]([SiH3])[SiH3] + O >> O[SiH](F)[SiH3] + [SiH4]", "free_energy_at_25_C_kJ_per_mol": {"ωB97M-V": -112.5, "PBE0-D3(BJ)": -91.4, "r²SCAN-D4": -105.7, "LC-ωPBE-D3(BJ)": -98.5, "CCSD(T)": -107.0, "ωB97M-V in C-PCM": -116.8}, "energy_without_thermal_terms_by_ωB97M-V_kJ_per_mol": -98.6}, "other_saddles_or_held_points": {"about": "These are the structures' own B3LYP-D4 energies, with no thermal terms, above the reactants' complex. None is on the paths above.", "list": [{"between": ["intermediate 1", "a side reaction's product"], "is_a_saddle": true, "energy_kJ_per_mol": 49.3, "changing_bonds_ang": ["F–Si 2.06", "F–H 1.50", "O–H 1.17", "O–H 1.26"]}, {"between": ["intermediate 2", "an adduct"], "is_a_saddle": true, "energy_kJ_per_mol": 92.7, "changing_bonds_ang": ["Si–Si 3.09", "O–H 1.07", "O–H 1.43"]}, {"between": ["the products' complex", "an adduct"], "is_a_saddle": true, "energy_kJ_per_mol": 100.4, "changing_bonds_ang": ["Si–Si 3.05", "Si–H 2.41", "O–H 1.05", "O–H 1.05", "O–H 1.46", "O–H 1.45"]}, {"between": ["the reactants' complex", "intermediate 2"], "is_a_saddle": true, "energy_kJ_per_mol": 103.8, "changing_bonds_ang": ["Si–Si 2.99", "O–H 1.06", "O–H 1.43"]}]}, "starts_in_the_search": 8215, "series": ["Si(SiH₃)–SiH₃, with H or F on the centre, in which what changes is the number of F groups on the centre", "SiH(SiH₃)F–SiH₃ with each etchant"], "structures_ang": {"the separate cluster": ["F -0.343 1.756 -1.430", "Si 0.253 0.349 -0.811", "Si -1.535 -1.158 -0.560", "Si 1.355 0.847 1.206", "H 1.220 -0.153 -1.822", "H -0.989 -2.445 -0.057", "H -2.519 -0.628 0.420", "H -2.216 -1.387 -1.861", "H 1.949 -0.410 1.734", "H 0.391 1.387 2.200", "H 2.435 1.843 0.982"], "the reactants' complex": ["F -3.286 -0.319 1.146", "Si -1.846 -0.269 0.304", "Si -2.252 1.202 -1.484", "Si -1.426 -2.504 -0.290", "O 1.522 2.273 -0.201", "O 2.692 1.203 2.035", "O 2.217 -1.302 1.007", "O 0.526 -0.141 -0.851", "H -0.910 0.268 1.319", "H -3.688 1.593 -1.519", "H -1.439 2.439 -1.351", "H -1.917 0.553 -2.778", "H -1.056 -2.604 -1.725", "H -0.319 -3.073 0.524", "H -2.641 -3.333 -0.063", "H 1.963 1.996 0.642", "H 0.799 2.860 0.068", "H 2.582 0.261 1.750", "H 0.886 0.777 -0.702", "H 1.601 -0.998 0.299", "H 1.685 -1.889 1.566", "H 3.649 1.339 2.098", "H 0.659 -0.334 -1.791"], "saddle 1": ["F -1.167 1.663 -0.721", "Si 0.503 0.854 -0.307", "Si 1.551 2.801 -1.100", "Si -0.098 -0.745 -1.933", "O 1.970 -0.034 0.310", "O 0.975 -2.027 1.595", "O -2.761 0.091 0.739", "O -1.439 -1.887 1.798", "H -0.008 0.836 1.086", "H 1.283 3.965 -0.205", "H 3.033 2.672 -1.208", "H 1.045 3.178 -2.451", "H -1.241 -1.594 -1.489", "H -0.525 -0.094 -3.205", "H 1.015 -1.678 -2.276", "H -2.247 0.718 0.172", "H 2.624 -0.296 -0.355", "H 1.360 -2.058 2.486", "H 1.431 -1.248 1.103", "H -1.666 -1.858 2.743", "H -3.457 -0.265 0.165", "H -0.278 -1.903 1.695", "H -1.902 -1.090 1.359"], "intermediate 1": ["F 1.128 -3.223 1.019", "Si 0.084 -1.851 0.507", "Si -0.545 -1.375 2.728", "Si 2.038 -0.842 -0.337", "O -0.977 -0.409 -0.099", "O -0.844 0.524 -2.576", "O -0.494 2.073 0.622", "O -0.208 2.790 -1.735", "H -0.732 -2.794 -0.309", "H -0.176 -2.417 3.730", "H -2.016 -1.151 2.852", "H 0.099 -0.105 3.178", "H 1.873 0.530 -0.893", "H 3.068 -0.749 0.738", "H 2.643 -1.674 -1.419", "H 0.329 2.100 1.137", "H -1.925 -0.570 0.034", "H -0.884 0.071 -1.676", "H -0.141 0.076 -3.073", "H -0.883 3.449 -1.977", "H -0.673 1.096 0.433", "H -0.303 2.578 -0.690", "H -0.463 1.871 -2.194"], "saddle 2": ["F 1.064 2.939 -1.335", "Si 0.612 1.954 -0.104", "Si -1.510 1.155 -0.728", "Si -0.362 0.576 2.858", "O -0.321 -1.451 -3.243", "O 0.021 -1.978 0.950", "O 1.859 0.853 -0.115", "O 1.282 -1.637 -1.101", "H 0.675 2.805 1.103", "H -2.534 1.763 0.158", "H -1.605 -0.320 -0.666", "H -1.797 1.583 -2.127", "H -1.327 1.743 2.849", "H -0.948 -0.209 4.020", "H 0.805 1.228 3.577", "H -1.255 -1.600 -3.023", "H -0.123 -2.100 -3.937", "H -0.066 -1.057 1.454", "H 0.602 -1.842 -0.020", "H 0.677 -1.593 -1.894", "H 2.106 0.475 0.745", "H 0.527 -2.566 1.539", "H 1.615 -0.720 -0.961"], "the products' complex": ["F 0.051 3.326 -1.503", "Si -0.130 2.324 -0.221", "Si -2.442 2.166 0.186", "Si -0.454 -1.060 2.068", "O 2.943 -0.449 -0.259", "O -0.505 -1.062 -1.948", "O 0.559 0.891 -0.583", "O 1.752 -2.550 -1.602", "H 0.674 2.935 0.860", "H -2.683 1.678 1.567", "H -3.056 1.219 -0.781", "H -3.073 3.503 0.028", "H -0.087 0.318 2.471", "H -0.984 -1.787 3.250", "H 0.740 -1.769 1.551", "H 3.079 -0.640 0.681", "H 2.142 0.125 -0.287", "H -1.501 -1.011 1.020", "H -1.244 -1.449 -1.453", "H 1.647 -3.308 -1.007", "H 0.081 0.180 -1.120", "H 2.245 -1.874 -1.073", "H 0.246 -1.704 -1.843"], "saddle 3": ["F 1.572 2.231 -1.717", "Si 1.686 1.017 -0.624", "Si 0.870 -0.925 -1.658", "Si 1.778 -1.373 1.878", "O -2.460 1.105 -2.121", "O -1.892 1.424 0.361", "O -1.631 -0.829 1.504", "O 0.726 1.633 0.600", "H 3.109 0.995 -0.225", "H 0.888 -0.752 -3.139", "H -0.530 -1.183 -1.242", "H 1.721 -2.093 -1.322", "H 2.171 -1.227 3.341", "H 1.410 -2.848 1.891", "H 3.171 -1.502 1.287", "H -2.471 0.165 -2.367", "H -3.339 1.440 -2.361", "H -0.922 1.687 0.384", "H -1.887 0.498 0.830", "H -1.927 -0.829 2.430", "H -0.642 -0.902 1.551", "H 0.744 0.983 1.343", "H -2.145 1.285 -0.625"], "intermediate 2": ["F -0.048 -2.124 -1.147", "Si -1.052 -1.918 0.147", "Si -2.810 -0.560 -0.623", "Si -0.543 1.919 1.516", "O 1.163 0.031 -2.546", "O 2.254 1.006 -0.466", "O -0.182 -1.241 1.356", "O 2.531 -1.015 1.009", "H -1.415 -3.300 0.529", "H -3.634 -1.351 -1.577", "H -2.267 0.625 -1.333", "H -3.668 -0.124 0.507", "H -0.315 2.755 2.764", "H -1.752 2.651 0.961", "H 0.506 2.622 0.641", "H 0.470 0.611 -2.901", "H 0.695 -0.765 -2.230", "H 1.586 1.586 -0.020", "H 1.805 0.643 -1.328", "H -0.317 -0.202 1.474", "H 2.413 0.184 0.169", "H 2.989 -0.828 1.845", "H 1.592 -1.208 1.252"], "saddle 4": ["F 0.675 1.686 -1.571", "Si 0.639 2.051 0.044", "Si -1.639 2.361 0.553", "Si -0.668 -1.164 2.137", "O 2.615 -1.172 -0.383", "O -0.652 -0.603 -2.578", "O 1.319 0.829 0.867", "O 0.491 -2.302 -1.064", "H 1.471 3.273 0.132", "H -2.126 3.598 -0.116", "H -1.837 2.503 2.017", "H -2.439 1.212 0.056", "H -0.335 -1.915 3.407", "H -2.109 -0.791 2.404", "H -0.910 -2.364 1.220", "H 2.258 -0.357 0.064", "H 3.129 -0.857 -1.144", "H -1.595 -0.504 -2.368", "H -0.248 0.255 -2.347", "H -0.029 -2.360 -0.227", "H 0.583 0.106 1.382", "H 1.418 -1.852 -0.807", "H -0.009 -1.632 -1.677"]}, "run_times": ["search by a learned potential (OrbMol-v2) plus a model of solvation, 3 runs (11 to 23 atoms): 21 to 1,249 s each on 16 vCPUs (AMD EPYC).", "convergence of saddles, with the descents to their ends, by B3LYP-D4 in C-PCM water, in PySCF, 8 runs (23 atoms): 118 to 732 s each on 8 vCPUs (AMD EPYC, Intel Xeon).", "relaxation of the lowest candidates by B3LYP-D4 in C-PCM water, in PySCF, 5 runs (23 atoms): 37 to 465 s each on 8 vCPUs (AMD EPYC, Intel Xeon).", "vibrations by B3LYP-D4 in C-PCM water, in PySCF, 8 runs (23 atoms): 381 to 522 s each on 16 vCPUs (AMD EPYC, Intel Xeon).", "relaxation of the lowest candidates by B3LYP-D4 in C-PCM water, in PySCF, 5 runs (3 to 12 atoms): 15 to 133 s each on 4 vCPUs (AMD EPYC).", "vibrations by B3LYP-D4 in C-PCM water, in PySCF, 5 runs (3 to 12 atoms): 7 to 235 s each on 4 vCPUs (AMD EPYC, Intel Xeon).", "search by a learned potential (OrbMol-v2) plus a model of solvation, 3 runs (3 to 9 atoms): 10 to 238 s each on 4 vCPUs (AMD EPYC).", "def2-TZVPD single points in PySCF, in four functionals in SMD water, and in ωB97M-V also in C-PCM and a vacuum, 13 runs (3 to 23 atoms): 18 to 504 s each on 4 vCPUs (AMD EPYC, Intel Xeon)."]}